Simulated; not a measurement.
{"material": "amorphous SiO₂/largely crystalline HfO₂ with an oxide layer of 75% Y and 25% Lu", "family": "dipole layers between amorphous silica and largely crystalline hafnia", "design": {"dopant": "Y", "codopant": "Lu", "share": 25}, "added_cations_1e14_per_cm2": {"Lu": 1.81, "Y": 5.44}, "method": "Learned potentials made this structure. NEP89 quenched the two films, and PET-MAD relaxed them, and then, with every mass set to 25 u, melted the middle of the stack at 5000 K, held it at 3200 K for 4.5 ps, cooled it to 1400 K in 9 ps and then to 100 K, and relaxed it. r²SCAN at 500 eV (PAW, Γ point, dipole correction) then relaxed it for up to 12 steps, towards 0.12 eV/Å. Atoms tagged 0 stayed where the potentials put them, and those tagged 2 moved as one body. The undoped stacks' and crystalline oxides' values were calculated beforehand in the DFT code, with the same PAW files. A threshold shift is the vacuum step of a blank, which is the same stack with a layer of HfO₂, less this stack's.", "check_against_measurements": "This method missed its check: for six elements, differences between mean shifts were 0.32 V off, where 0.25 was allowed and predicting no change gives 0.44. That supports a large change's direction, and not its size. The other quantities are unchecked. No measured shift was compared for Lu. Measured with Y alone, in other stacks: −0.14 V for 0.1 nm of its oxide, and −0.22 V for 0.7 nm (Zheng et al., IEEE Transactions on Electron Devices, 2022).", "limits": "There is no silicon channel, gate metal or fixed charge, and the layer was put at the interface by hand. The potentials have no explicit long-range electrostatics. PET-MAD's energies favour large dipoles more than r²SCAN's do, so it probably exaggerates differences between layers. The slab's free faces can set its gap. The melt's height is fixed by an assumed volume for each oxide, which the added thickness mostly repeats.", "note": "This is one small glass. Its step scatters from glass to glass by 0.6 to 1.2 V, depending on the layer, so only the mean of many is a prediction. A state's shares are as the DFT code divides it among the atoms, and another division would give other shares.", "zero_of_the_shifts": "The blank only adds HfO₂ to HfO₂, which should shift nothing, yet its vacuum step lies 0.26 ± 0.05 V from that of the stack with no layer, for an unknown cause. So the zero of these shifts is unsure by about that much, and those from the blank were mostly more negative than the measured ones.", "threshold_shift_of_all_cells_V": {"mean": -0.288, "standard_error": 0.077, "cells": 128, "mean_from_the_stack_with_no_layer": -0.024}, "r2SCAN": {"vacuum_step_hafnia_less_silica_eV": -1.52, "slab_gap_eV": 3.841, "highest_filled_state_shares": {"O": 0.89, "Si": 0.01, "Hf": 0.01, "Lu": 0.07, "Y": 0.01}, "lowest_empty_state_shares": {"O": 0.4, "Si": 0.0, "Hf": 0.6, "Lu": 0.0, "Y": 0.0}, "threshold_shift_V": 0.29, "largest_force_left_eV_per_angstrom": 0.186, "dopants": {"Lu": {"effective_coordination_number": 4.23, "oxygen_bond_angstrom": 2.151, "share_of_its_oxygens_on_Si": 0.29, "share_of_its_oxygens_on_Hf": 0.57}, "Y": {"effective_coordination_number": 5.11, "oxygen_bond_angstrom": 2.266, "share_of_its_oxygens_on_Si": 0.32, "share_of_its_oxygens_on_Hf": 0.68}}, "Si_O_Si_bridges": 42, "oxygens_on_one_Si": 12, "O_O_bonds": 0}, "structure_from_the_learned_potentials": {"cell_angstrom": [10.5, 10.5, 29.0], "elements": "O Si O O Si Si O O O O O Si O Si O Si O O Si O O O O Si Si O Si O Si O Si O O O Si Si O O Si O O O Si O Si O Si Si Si O O O Si Si O O O Si O O O O O O O Si O O O O O O O O O Hf Hf O O O O O O O O Hf O O O O O O O Hf O O O O O O Hf Hf O O O O Hf O Hf Hf O O O Hf Hf O O O O Hf O O O Hf O Hf O O O Hf Hf Hf O Hf O Hf O Hf Hf Hf Hf O O Hf O O Lu O Y O Y O O Y O O Y O Lu Y O O O Y", "tags": "10000011001001100010110110111100101010111001000100110000111000100000101021221112222212211222121221111221111112211112122111212222222222111122111111111111111111111111", "positions_angstrom": [[8.468, 9.165, 9.534], [5.124, 1.172, 6.118], [5.323, 3.706, 8.456], [8.865, 1.651, 5.82], [7.66, 2.62, 6.339], [10.136, 1.412, 6.791], [5.424, 9.934, 15.336], [3.905, 0.519, 10.194], [8.237, 4.099, 6.087], [4.528, 6.225, 8.462], [3.261, 9.208, 16.748], [8.641, 9.618, 7.947], [7.549, 8.554, 5.096], [3.737, 1.129, 11.698], [2.887, 2.478, 11.628], [0.167, 6.698, 8.482], [8.772, 8.165, 7.245], [3.753, 8.69, 8.923], [2.946, 10.037, 9.32], [9.89, 0.076, 7.669], [9.0, 5.198, 12.062], [5.165, 1.495, 12.362], [0.75, 8.021, 7.685], [4.375, 10.386, 16.44], [1.902, 9.423, 11.974], [2.434, 0.303, 7.981], [7.477, 8.006, 10.378], [7.705, 8.478, 11.879], [2.282, 3.817, 10.97], [3.344, 4.455, 9.903], [5.025, 7.752, 8.506], [9.002, 6.321, 5.277], [6.34, 1.622, 10.084], [10.246, 2.674, 7.819], [7.695, 4.408, 12.686], [6.013, 2.256, 8.652], [0.453, 9.656, 12.632], [3.163, 4.462, 7.058], [10.093, 2.866, 9.474], [2.584, 6.838, 18.084], [7.586, 0.587, 12.381], [3.552, 1.296, 5.737], [1.809, 5.321, 6.756], [2.938, 0.055, 12.588], [9.44, 5.14, 6.305], [1.423, 5.681, 8.309], [2.34, 0.419, 6.372], [9.092, 5.561, 10.468], [8.935, 7.883, 5.637], [7.305, 10.165, 7.223], [1.686, 9.734, 10.326], [7.961, 4.049, 14.248], [4.047, 4.688, 8.45], [1.264, 8.144, 6.136], [5.156, 1.198, 7.755], [0.493, 4.634, 6.036], [6.041, 8.161, 9.686], [6.639, 1.679, 11.691], [9.632, 1.534, 10.211], [9.471, 5.82, 7.783], [0.996, 1.225, 5.966], [10.416, 8.448, 5.233], [7.79, 6.446, 10.089], [2.024, 6.709, 5.89], [6.22, 2.295, 5.627], [6.49, 9.203, 6.175], [7.465, 2.416, 7.944], [5.609, 8.139, 7.03], [10.291, 6.646, 10.063], [2.268, 9.375, 5.849], [0.987, 3.405, 10.12], [5.518, 10.246, 5.44], [4.402, 5.138, 23.854], [0.1, 5.088, 20.158], [6.886, 10.387, 22.087], [8.361, 3.387, 23.473], [9.444, 7.214, 19.762], [0.324, 10.426, 18.048], [5.139, 6.598, 17.968], [1.636, 3.384, 22.088], [4.404, 8.636, 23.851], [6.883, 3.388, 22.091], [9.609, 3.396, 21.886], [4.404, 1.637, 23.851], [4.629, 4.652, 15.602], [5.771, 5.138, 22.381], [4.362, 10.389, 21.894], [3.706, 1.378, 16.169], [0.177, 6.983, 18.157], [1.636, 6.884, 22.09], [1.962, 1.632, 23.901], [9.656, 1.639, 23.84], [8.411, 1.367, 19.527], [0.523, 5.134, 22.373], [0.645, 8.709, 16.186], [7.216, 8.638, 23.902], [1.961, 5.132, 23.903], [0.341, 1.703, 20.304], [8.475, 1.769, 16.644], [5.223, 1.674, 20.18], [9.161, 3.605, 16.042], [0.526, 8.633, 22.37], [4.358, 6.889, 21.895], [5.478, 5.191, 20.193], [8.49, 8.912, 19.552], [7.683, 3.757, 19.247], [9.545, 3.205, 19.738], [2.659, 3.206, 18.557], [3.649, 3.281, 16.719], [0.526, 1.633, 22.37], [7.217, 1.636, 23.901], [5.2, 3.471, 18.069], [2.106, 4.579, 16.482], [9.77, 10.428, 19.761], [4.164, 3.571, 19.852], [1.962, 8.635, 23.901], [8.668, 9.447, 15.256], [6.885, 6.887, 22.091], [1.639, 10.385, 22.085], [6.371, 5.462, 14.86], [10.035, 5.438, 15.481], [10.254, 3.807, 17.918], [9.655, 5.139, 23.847], [1.421, 5.084, 18.443], [9.656, 8.636, 23.842], [8.362, 6.885, 23.474], [4.356, 3.392, 21.896], [9.609, 6.888, 21.886], [7.214, 5.137, 23.904], [3.107, 3.383, 23.48], [8.363, 10.386, 23.471], [5.774, 1.636, 22.38], [9.612, 10.388, 21.886], [3.109, 10.383, 23.477], [7.259, 4.538, 16.593], [4.066, 6.96, 19.628], [2.912, 5.254, 19.962], [1.49, 8.698, 17.978], [3.108, 6.883, 23.48], [5.774, 8.638, 22.379], [4.613, 10.164, 19.783], [7.462, 7.056, 15.212], [0.474, 8.635, 20.188], [6.677, 5.273, 18.351], [9.1, 4.144, 9.714], [5.219, 0.165, 17.897], [3.541, 6.413, 12.808], [3.109, 8.957, 19.458], [10.142, 0.32, 15.862], [5.553, 8.534, 20.252], [9.36, 7.387, 16.229], [5.013, 7.047, 14.326], [6.356, 5.323, 12.826], [9.33, 10.292, 11.388], [7.324, 3.129, 11.819], [8.147, 6.534, 18.392], [6.892, 8.919, 14.136], [0.133, 2.676, 15.08], [1.158, 4.656, 14.464], [6.874, 1.856, 18.147], [2.337, 6.391, 14.463], [2.095, 4.785, 12.268], [2.667, 8.03, 12.054], [3.645, 6.906, 16.055]]}, "structure_after_r2SCAN": {"cell_angstrom": [10.5, 10.5, 29.0], "elements": "O Si O O Si Si O O O O O Si O Si O Si O O Si O O O O Si Si O Si O Si O Si O O O Si Si O O Si O O O Si O Si O Si Si Si O O O Si Si O O O Si O O O O O O O Si O O O O O O O O O Hf Hf O O O O O O O O Hf O O O O O O O Hf O O O O O O Hf Hf O O O O Hf O Hf Hf O O O Hf Hf O O O O Hf O O O Hf O Hf O O O Hf Hf Hf O Hf O Hf O Hf Hf Hf Hf O O Hf O O Lu O Y O Y O O Y O O Y O Lu Y O O O Y", "tags": "10000011001001100010110110111100101010111001000100110000111000100000101021221112222212211222121221111221111112211112122111212222222222111122111111111111111111111111", "positions_angstrom": [[8.469, 9.192, 9.522], [5.124, 1.172, 6.118], [5.323, 3.706, 8.456], [8.865, 1.651, 5.82], [7.66, 2.62, 6.339], [10.136, 1.412, 6.791], [5.031, 10.207, 15.204], [3.837, 0.52, 10.201], [8.237, 4.099, 6.087], [4.528, 6.225, 8.462], [2.945, 10.246, 16.587], [8.641, 9.618, 7.947], [7.549, 8.554, 5.096], [3.633, 1.104, 11.704], [2.919, 2.536, 11.661], [0.167, 6.698, 8.482], [8.772, 8.165, 7.245], [3.753, 8.69, 8.923], [2.924, 10.02, 9.3], [9.89, 0.076, 7.669], [8.822, 5.26, 11.953], [5.105, 1.305, 12.379], [0.75, 8.021, 7.685], [4.221, 11.182, 16.203], [1.863, 9.323, 11.828], [2.434, 0.303, 7.981], [7.458, 8.059, 10.343], [7.676, 8.586, 11.825], [2.282, 3.863, 10.986], [3.336, 4.446, 9.887], [5.025, 7.752, 8.506], [9.002, 6.321, 5.277], [6.307, 1.645, 10.098], [10.246, 2.674, 7.819], [7.427, 4.642, 12.559], [6.013, 2.256, 8.652], [0.396, 9.355, 12.462], [3.163, 4.462, 7.058], [10.092, 2.876, 9.475], [2.498, 7.695, 17.604], [7.588, 0.727, 12.371], [3.552, 1.296, 5.737], [1.809, 5.321, 6.756], [2.741, 0.052, 12.541], [9.44, 5.14, 6.305], [1.423, 5.681, 8.309], [2.34, 0.419, 6.372], [9.028, 5.585, 10.374], [8.935, 7.883, 5.637], [7.305, 10.165, 7.223], [1.609, 9.737, 10.225], [7.711, 4.504, 14.137], [4.047, 4.688, 8.45], [1.264, 8.144, 6.136], [5.156, 1.198, 7.755], [0.493, 4.634, 6.036], [6.015, 8.216, 9.685], [6.534, 1.733, 11.702], [9.624, 1.55, 10.217], [9.471, 5.82, 7.783], [0.996, 1.225, 5.966], [10.416, 8.448, 5.233], [7.766, 6.515, 9.969], [2.024, 6.709, 5.89], [6.22, 2.295, 5.627], [6.49, 9.203, 6.175], [7.465, 2.416, 7.944], [5.609, 8.139, 7.03], [10.271, 6.642, 10.055], [2.268, 9.375, 5.849], [0.962, 3.436, 10.168], [5.518, 10.246, 5.44], [4.235, 6.021, 23.536], [-0.03, 5.952, 19.859], [6.719, 11.27, 21.769], [8.194, 4.27, 23.156], [9.324, 8.043, 19.456], [0.121, 11.253, 17.763], [5.046, 7.501, 17.56], [1.469, 4.267, 21.77], [4.237, 9.519, 23.533], [6.716, 4.271, 21.773], [9.442, 4.278, 21.568], [4.237, 2.52, 23.533], [4.505, 5.179, 15.1], [5.604, 6.021, 22.063], [4.194, 11.272, 21.576], [3.766, 2.176, 15.741], [0.076, 7.766, 17.87], [1.469, 7.767, 21.772], [1.795, 2.515, 23.583], [9.489, 2.522, 23.522], [8.222, 2.249, 19.284], [0.356, 6.017, 22.055], [0.49, 9.518, 15.912], [7.049, 9.521, 23.584], [1.794, 6.014, 23.585], [0.174, 2.555, 19.996], [8.306, 2.53, 16.454], [5.075, 2.548, 19.859], [9.045, 4.33, 15.82], [0.359, 9.516, 22.053], [4.191, 7.772, 21.578], [5.322, 6.114, 19.859], [8.336, 9.728, 19.283], [7.528, 4.655, 19.016], [9.393, 4.08, 19.457], [2.543, 3.963, 18.299], [3.544, 4.042, 16.397], [0.359, 2.516, 22.052], [7.05, 2.519, 23.583], [5.041, 4.384, 17.763], [1.919, 5.195, 16.205], [9.554, 11.292, 19.455], [4.005, 4.437, 19.529], [1.795, 9.518, 23.584], [8.462, 10.134, 15.041], [6.718, 7.77, 21.774], [1.472, 11.267, 21.767], [6.289, 6.069, 14.63], [9.882, 6.138, 15.184], [10.108, 4.644, 17.648], [9.488, 6.022, 23.529], [1.297, 5.934, 18.069], [9.489, 9.518, 23.524], [8.195, 7.768, 23.157], [4.189, 4.275, 21.578], [9.442, 7.771, 21.568], [7.047, 6.02, 23.586], [2.94, 4.266, 23.162], [8.196, 11.268, 23.154], [5.606, 2.519, 22.062], [9.445, 11.27, 21.568], [2.942, 11.266, 23.159], [7.118, 5.272, 16.392], [3.938, 7.822, 19.222], [2.769, 6.147, 19.559], [1.302, 9.524, 17.723], [2.941, 7.766, 23.162], [5.607, 9.52, 22.061], [4.421, 11.023, 19.482], [7.41, 7.666, 14.908], [0.321, 9.494, 19.862], [6.548, 6.162, 18.075], [9.067, 4.14, 9.677], [5.102, 1.004, 17.597], [3.71, 6.535, 12.703], [2.955, 9.758, 19.173], [9.893, 1.084, 15.657], [5.399, 9.428, 19.921], [9.256, 8.127, 15.919], [5.037, 7.672, 14.008], [6.154, 5.667, 12.579], [9.327, 10.297, 11.381], [6.974, 3.263, 11.91], [8.051, 7.378, 18.059], [6.728, 9.482, 13.889], [-0.047, 3.34, 14.853], [1.051, 5.356, 14.226], [6.7, 2.77, 17.909], [2.39, 7.005, 14.254], [2.125, 4.92, 12.22], [2.82, 8.057, 11.737], [3.617, 8.197, 15.614]]}, "run_times": ["melt and quench of 2 cells with the learned potential PET-MAD, 64 runs (164 atoms): 2,551 to 5,134 s each on 4 vCPUs (AMD EPYC, Intel Xeon).", "r²SCAN relaxation, 128 runs (164 atoms): 140 to 786 s each on 16 vCPUs (AMD EPYC, Intel Xeon).", "HSE06 single point, 4 runs (164 atoms): 558 to 772 s each on 16 vCPUs (AMD EPYC)."]}